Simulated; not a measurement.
{"formula": "TaCoRh", "space_group": "P6_3/mmc", "property": "magnetic moments under pressure", "method": {"name": "r²SCAN, from cells of slightly less and more volume with the shape and atoms relaxed, at 0 K", "program": "dft", "known_error": "In our tests of r²SCAN on three strongly magnetic metals, the net moment's fall with pressure was within 12% of the measured one in two of them, but three times too small in YFe₂, and in 29 crystals whose d ln m/d ln V was 1 or more, another meta-GGA found no magnetic order in half, and typically differed by a factor of two in the rest."}, "notes": ["The values leave out spin–orbit coupling.", "The remaining notes are on the crystal's structure and ground state.", "r²SCAN puts the magnetic metals Cr, Fe and Co too low in energy beside many of their compounds, so one that has been made can seem unstable, most of all where that element is among its competing phases.", "r²SCAN can give a metal moments that are too large, or that the real one lacks, and can choose the wrong order."], "values": {"log_moment_slope_with_log_volume": 3.25, "hydrostatic_bulk_modulus_GPa": 250}, "structure": {"cell": {"a": 4.243, "c": 5.296}, "sites": [["Ta", "2c", "1/3", "2/3", 0.25], ["Co", "2d", "1/3", "2/3", 0.75], ["Rh", "2a", 0, 0, 0]], "relaxed_in": "r²SCAN", "starting_structure": "a calculated one from the Alexandria database"}, "ground_state": {"method": "r²SCAN", "program": "dft", "energy_above_hull_meV_per_atom": 50, "magnetic_order": "antiferromagnetic"}, "notes_on_the_results": {"notes": ["With 2% less and more volume (steps of 0.02 in ln V), and the shape and atoms relaxed, in the same magnetic order, the pressure changes by +5.23 and −4.76 GPa, which is a bulk modulus of 250 GPa. Each 1% of volume changes a by 0.32% and c by 0.36%.", "The integral of the spin density's size, which is 0.42 μB per atom, changes by −6.50% when squeezed and by +6.51% when stretched, so d ln m/d ln V is 3.25."]}, "run_times": {"this_property": ["r²SCAN relaxation in a fixed cell, 5 runs (6 atoms, 1,440 k-points, spin-polarised, 1 step): 12 to 22 s each on 16 vCPUs, summing to 79 s."]}}